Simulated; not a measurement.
{"material": "Hf0.5Zr0.5O2 with La on 6.25% of the cation sites and compensating vacancies on 1.56% of the O sites, as a (111) film at -2% biaxial strain", "series": ["Hf0.5Zr0.5O2 with 2 X on cation sites and 1 anion vacancy, in a cell of 32 formula units, as a (111) film at -2% strain: the element X changes", "Hf0.5Zr0.5O2 with 2 La on cation sites and 1 anion vacancy, in a cell of 32 formula units, as a (111) film: the strain changes", "Fluorite oxides with 2 La on cation sites and 1 anion vacancy, in a cell of 32 formula units, as a (111) film at -2% strain: the host changes", "Hf0.5Zr0.5O2 with 2n La on cation sites and n anion vacancies, in a cell of 32 formula units, as a (111) film at -2% strain: the number n changes"], "method": "Plane-wave PAW DFT in our DFT code, with static nuclei, in a neutral periodic cell of 32 formula units, Hf15Zr15La2O63. Structures were searched with the learned potential PET-MAD, which also proposed the steps, and relaxed on r²SCAN+rVV10's forces at the k-point (¼, ¼, ¼). Values in r²SCAN, PBEsol and LDA are each relaxed again in that functional, on its own lattice, and HSE06's are single points on the r²SCAN+rVV10 structures. Energies, gaps and charges are taken on four k-points that include Γ, after a search for lower electronic states, which also tries spin in the main method, and in the others if the gap is narrow. A gap is between the last filled and the first empty level there, a defect's included. The smooth cutoff is centred at 570 eV, or 510 eV in HSE06. The film is a bulk cell with no surfaces, whose plane is held at this strain from the same composition's stress-free polar phase (positive is tensile). It can stretch and shear out of that plane. The polar phase's long axis is a, its polar and spacer layers alternate along b, and its polar axis is c. Space groups are those of the pure oxides. The starting state was tested for a plateau by relaxing its atoms further, towards 0.001 eV/Å, and then its cell if they moved, and any fall of over 0.5 meV per formula unit was kept. The reversed states and any minimum on a route weren't tested so. The cations are in one fixed quasi-random arrangement. Coordinations are Hoppe's effective ones, with their weighted bond lengths. The dopants' and vacancies' sites aren't searched again in the reversed state, so it can differ in energy. Uniform reversal is a climbing elastic band on which the rows of anions along c are held in step, as is the ions' net shift along a and b. The atoms are otherwise free. A barrier is its top over the starting state. That top wasn't tested for a second unstable direction, so a lower way may lie beside it. The polarisation is half the charge that a reversal moves along c, by Berry phases. Those phases, and the images' and the reversed state's energies, are at (¼, ¼, ¼). The steepest slope is the field along c at which the band's own path would run downhill throughout. Nothing is relaxed in a field, so it only estimates the intrinsic coercive field. Real films switch by nuclei and moving walls, at lower fields. The free path holds no atoms, and its barrier depends on the cell's size. It was searched with PET-MAD, on which its way between the saddles rests. The other methods have only the saddle that is highest in the main one.", "known_errors": ["The checks against measurements give mean differences, for r²SCAN+rVV10 unless another method is named. Our marks were set beforehand. A value's is in brackets, and changes between compositions or stresses have to be within 50% of their size, with 80% going the right way.", "The polarisation by the tetragonal route, against spontaneous ones inferred from Y-doped HfO2 films: 12% off on 3 values (mark 20%). This met our marks.", "That polarisation, against √3 times the remanent one of (111) HfO2 films with Ce, Y or Zr: 2.1 times as large on 5 values (mark 20%); the changes are 46% off; 2 of 2 go the right way. This missed our marks. A remanent value counts only the part of a film that is polar and switches.", "The steepest slope of a uniform reversal's energy against its polarisation, on the route where it's least, against the coercive fields along c of (111) HfO2 films with Ce, Y or Zr: 7.7 times as large on 5 values (mark 50%). This missed our marks. Films switch by nuclei and moving walls.", "Barriers have no measured values. Other dopants weren't checked, nor the effects of vacancies or strain.", "VASP's r²SCAN+rVV10 differs by 4% on 22 barriers (of 74 meV per formula unit on average).", "In undoped crystals, on 24 barriers (of 106 meV per formula unit on average), the differences from the RPA are 5% for r²SCAN+rVV10, 7% for r²SCAN, 5% for PBEsol, 9% for LDA and 12% for HSE06.", "The free path is searched twice, the second time harder, and the lower sound one is kept. ", "Our DFT code warns that the Berry phases' mesh is coarse, but 2×2×4 k-points changed 15 polarisations by 0.3% at most.", "Another quasi-random arrangement of the dopants changed 48 uniform barriers by 11% on average, and 37 meV per formula unit at most."], "doubts": ["Some of these results are doubtful; see the notes after them."], "starting_state": {"r²SCAN+rVV10": {"a_b_c_A": [5.233, 5.035, 5.09], "angles_deg": [88.3, 88.4, 88.6], "volume_per_cation_site_A3": 33.49, "by_element": {"La": {"coordination": 6.6, "bond_A": 2.386, "bader_charge_e": 2.13}, "Hf": {"coordination": 6.7, "bond_A": 2.119, "bader_charge_e": 2.72}, "Zr": {"coordination": 6.5, "bond_A": 2.126, "bader_charge_e": 2.68}, "O": {"coordination": 3.3, "bond_A": 2.127, "bader_charge_e": -1.35}}, "mean_anion_shifts_from_fluorite_A": {"tetragonal_along_a": 0.346, "polar_along_c": 0.282, "antipolar_along_c": 0.278}, "mean_stress_in_the_plane_GPa": -7.5}, "gap_eV": {"r²SCAN+rVV10": 4.02, "HSE06": 5.09}}, "uniform_reversal": {"by the tetragonal structure": {"motion": "The threefold oxygens go back through their fluorite sites, and the same layers end polar.", "barrier_meV_per_formula_unit": {"r²SCAN+rVV10": 63.0, "r²SCAN": 60.8, "PBEsol": 55.6, "LDA": 53.6, "HSE06": 55.0}, "polarisation_uC_per_cm2": {"r²SCAN+rVV10": 49.0, "r²SCAN": 46.4, "PBEsol": 48.0, "LDA": 50.3}, "steepest_slope_as_a_field_there_and_back_MV_per_cm": {"r²SCAN+rVV10": [6.9, 4.1], "r²SCAN": [6.8, 3.7], "PBEsol": [7.1, 3.7], "LDA": [7.1, 3.1]}, "reversed_state's_energy_meV_per_formula_unit": {"r²SCAN+rVV10": 53.2, "r²SCAN": 52.6, "PBEsol": 47.5, "LDA": 47.4}, "r²SCAN+rVV10": {"band": "It began as a straight one by the undistorted tetragonal structure, since a band by way of the relaxed tetragonal minimum was higher.", "polarisation_normal_to_the_film_uC_per_cm2": 29.2, "anions'_mean_travel_against_the_cations_A": 0.529, "effective_charge_of_an_anion_over_that_travel_e": -1.97, "images": {"charge_switched_uC_per_cm2": [0.0, 5.7, 12.8, 21.5, 30.2, 39.7, 47.3, 56.2, 67.9, 79.7, 85.4, 91.7, 98.0], "energy_meV_per_formula_unit": [0.0, 3.6, 13.6, 22.4, 26.9, 27.1, 32.8, 44.7, 57.9, 63.0, 61.6, 56.4, 53.2], "largest_force_left_eV_per_A": 0.07}}, "top": {"r²SCAN+rVV10": {"a_b_c_A": [5.253, 5.069, 5.081], "angles_deg": [88.0, 88.3, 88.0], "volume_per_cation_site_A3": 33.77, "by_element": {"La": {"coordination": 6.8, "bond_A": 2.364, "bader_charge_e": 2.13}, "Hf": {"coordination": 6.3, "bond_A": 2.115, "bader_charge_e": 2.72}, "Zr": {"coordination": 6.5, "bond_A": 2.131, "bader_charge_e": 2.69}, "O": {"coordination": 3.3, "bond_A": 2.131, "bader_charge_e": -1.36}}, "mean_anion_shifts_from_fluorite_A": {"tetragonal_along_a": 0.296, "polar_along_c": -0.145, "antipolar_along_c": -0.12}, "mean_stress_in_the_plane_GPa": -6.4}, "gap_eV": {"r²SCAN+rVV10": 3.96, "HSE06": 5.05}}}, "with the layers changing roles": {"motion": "The spacer layers turn polar as the polar ones turn into spacers. Halfway is the Pbcn structure, or the tetragonal one where the antipolar shift vanishes.", "barrier_meV_per_formula_unit": null, "polarisation_uC_per_cm2": {"r²SCAN+rVV10": 51.6, "r²SCAN": 48.6, "PBEsol": 50.7, "LDA": 53.9}, "reversed_state's_energy_meV_per_formula_unit": {"r²SCAN+rVV10": 33.5, "r²SCAN": 33.4, "PBEsol": 31.9, "LDA": 33.4}, "no_field": "The r²SCAN+rVV10 band left this route.", "antipolar_shift_near_halfway_A": {"r²SCAN+rVV10": 0.07, "r²SCAN": 0.08, "PBEsol": 0.05, "LDA": 0.04}, "r²SCAN+rVV10": {"polarisation_normal_to_the_film_uC_per_cm2": 30.7, "anions'_mean_travel_against_the_cations_A": 0.559, "effective_charge_of_an_anion_over_that_travel_e": -1.96, "images": {"charge_switched_uC_per_cm2": [0.0, 7.3, 15.8, 26.8, 42.0, 34.9, 29.2, 44.3, 58.2, 75.7, 84.4, 93.6, 103.2], "energy_meV_per_formula_unit": [0.0, 5.5, 16.3, 25.7, 27.5, 27.7, 26.6, 28.6, 42.0, 51.9, 49.4, 40.9, 33.5], "largest_force_left_eV_per_A": 0.07}}, "top": {"r²SCAN+rVV10": {"a_b_c_A": [5.227, 5.074, 5.091], "angles_deg": [87.8, 88.5, 88.2], "volume_per_cation_site_A3": 33.7, "by_element": {"La": {"coordination": 7.1, "bond_A": 2.379, "bader_charge_e": 2.13}, "Hf": {"coordination": 6.4, "bond_A": 2.116, "bader_charge_e": 2.73}, "Zr": {"coordination": 6.4, "bond_A": 2.129, "bader_charge_e": 2.69}, "O": {"coordination": 3.2, "bond_A": 2.131, "bader_charge_e": -1.36}}, "mean_anion_shifts_from_fluorite_A": {"tetragonal_along_a": 0.286, "polar_along_c": -0.121, "antipolar_along_c": 0.132}, "mean_stress_in_the_plane_GPa": -6.6}, "gap_eV": {"r²SCAN+rVV10": 4.06, "HSE06": 5.16}}}, "across the cation planes": {"motion": "The threefold oxygens go on through a plane of cations, by the Pbcm structure. That moves charge the opposite way to the other two routes.", "barrier_meV_per_formula_unit": {"r²SCAN+rVV10": 123.7, "r²SCAN": 137.1, "PBEsol": 128.2, "LDA": 123.8, "HSE06": 152.0}, "polarisation_uC_per_cm2": {"r²SCAN+rVV10": 63.1, "r²SCAN": 65.3, "PBEsol": 64.6, "LDA": 63.6}, "steepest_slope_as_a_field_there_and_back_MV_per_cm": {"r²SCAN+rVV10": [14.6, 14.5], "r²SCAN": [15.5, 15.5], "PBEsol": [14.9, 15.1], "LDA": [15.5, 15.1]}, "reversed_state's_energy_meV_per_formula_unit": {"r²SCAN+rVV10": 10.7, "r²SCAN": 13.2, "PBEsol": 11.8, "LDA": 10.5}, "r²SCAN+rVV10": {"polarisation_normal_to_the_film_uC_per_cm2": 37.6, "anions'_mean_travel_against_the_cations_A": 0.658, "effective_charge_of_an_anion_over_that_travel_e": -2.04, "images": {"charge_switched_uC_per_cm2": [0.0, 6.5, 15.6, 27.7, 45.0, 66.2, 82.1, 96.7, 109.5, 119.3, 126.2], "energy_meV_per_formula_unit": [0.0, 5.6, 31.1, 64.7, 103.6, 123.8, 111.6, 79.8, 41.7, 17.5, 10.7], "largest_force_left_eV_per_A": 0.03}}, "top": {"r²SCAN+rVV10": {"a_b_c_A": [5.257, 4.993, 5.025], "angles_deg": [89.5, 88.9, 88.8], "volume_per_cation_site_A3": 32.96, "by_element": {"La": {"coordination": 6.7, "bond_A": 2.405, "bader_charge_e": 2.13}, "Hf": {"coordination": 6.2, "bond_A": 2.103, "bader_charge_e": 2.71}, "Zr": {"coordination": 6.1, "bond_A": 2.121, "bader_charge_e": 2.67}, "O": {"coordination": 3.0, "bond_A": 2.108, "bader_charge_e": -1.35}}, "mean_anion_shifts_from_fluorite_A": {"tetragonal_along_a": 0.358, "polar_along_c": 0.622, "antipolar_along_c": 0.623}, "mean_stress_in_the_plane_GPa": -5.5}, "gap_eV": {"r²SCAN+rVV10": 3.93, "HSE06": 4.97}}}}, "lowest_free_path_found": {"search": "PET-MAD relaxed 41 paths, towards 3 reversed states. The one that was kept, by its r²SCAN+rVV10 top, began as the route across the cation planes, taken by single rows of oxygen. It has 9 high summits in PET-MAD, of which r²SCAN+rVV10 refined 1.", "barrier_meV_per_formula_unit": {"r²SCAN+rVV10": 31.0, "PBEsol": 32.9, "LDA": 30.8, "HSE06": 41.8}, "PET-MAD": {"deepest_well_on_the_way_under_both_polar_states_meV_per_formula_unit": 5}, "r²SCAN+rVV10": {"barrier_eV_per_cell": 0.99, "barrier_over_the_lowest_uniform_one": 0.49, "rows_of_oxygen_at_the_top": {"under a fifth of the way": 1, "on their way": 2, "over four fifths of the way": 5}}, "top": {"r²SCAN+rVV10": {"a_b_c_A": [5.226, 5.01, 5.083], "angles_deg": [88.6, 88.6, 88.9], "volume_per_cation_site_A3": 33.24, "by_element": {"La": {"coordination": 6.5, "bond_A": 2.38, "bader_charge_e": 2.13}, "Hf": {"coordination": 6.5, "bond_A": 2.116, "bader_charge_e": 2.71}, "Zr": {"coordination": 6.6, "bond_A": 2.135, "bader_charge_e": 2.68}, "O": {"coordination": 3.3, "bond_A": 2.128, "bader_charge_e": -1.35}}, "mean_anion_shifts_from_fluorite_A": {"tetragonal_along_a": 0.337, "polar_along_c": 0.761, "antipolar_along_c": 0.76}, "mean_stress_in_the_plane_GPa": -6.5}, "gap_eV": {"r²SCAN+rVV10": 4.15, "HSE06": 5.25}}}, "changes": {"from": "Hf0.5Zr0.5O2 with La on 6.25% of the cation sites and compensating vacancies on 1.56% of the O sites, as a (111) film at 0% biaxial strain", "the barrier to uniform reversal by the tetragonal structure, in meV per formula unit": {"r²SCAN+rVV10": 3.4, "r²SCAN": 4.2, "PBEsol": 3.1, "LDA": 0.3, "HSE06": 1.4, "methods_agree_on_the_sign": "too close to tell"}, "the barrier to uniform reversal across the cation planes, in meV per formula unit": {"r²SCAN+rVV10": -13.6, "r²SCAN": -10.6, "PBEsol": -10.2, "LDA": -13.2, "HSE06": -11.8, "methods_agree_on_the_sign": "yes"}, "the barrier on the lowest free path found, in meV per formula unit": {"r²SCAN+rVV10": -9.7, "PBEsol": -9.4, "LDA": -9.6, "HSE06": -11.3, "methods_agree_on_the_sign": "yes among these, but there is no value in r²SCAN"}, "the polarisation that reverses by the tetragonal structure, in μC/cm²": {"r²SCAN+rVV10": 1.7, "r²SCAN": 0.9, "PBEsol": 0.2, "LDA": 0.8, "methods_agree_on_the_sign": "too close to tell"}, "the polarisation that reverses across the cation planes, in μC/cm²": {"r²SCAN+rVV10": -2.3, "r²SCAN": -1.4, "PBEsol": -1.1, "LDA": -1.8, "methods_agree_on_the_sign": "yes"}}, "r²SCAN+rVV10_structure_at_the_top_by_the_tetragonal_structure": {"cell_A": [[10.504, 0.205, 0.146], [0.153, 10.135, 0.146], [0.153, 0.205, 10.158]], "fractional_positions": {"La": "0.9897 0.0033 0.0239; 0.2597 0.4926 0.2723", "Hf": "0.9834 0.0065 0.5315; 0.0026 0.2570 0.7760; 0.9859 0.5061 0.5291; 0.0141 0.7424 0.2805; 0.2434 0.2452 0.5379; 0.2396 0.7395 0.5306; 0.5113 0.2356 0.2844; 0.4940 0.2502 0.7711; 0.5122 0.5157 0.0092; 0.4929 0.5056 0.5259; 0.5127 0.7376 0.2787; 0.7575 0.0236 0.7801; 0.7303 0.2542 0.0373; 0.7418 0.2519 0.5345; 0.7347 0.7577 0.0298", "Zr": "0.0112 0.2402 0.2827; 0.9930 0.5113 0.0292; 0.0088 0.7452 0.7765; 0.2545 0.0018 0.2798; 0.2584 0.0049 0.7781; 0.2356 0.2386 0.0149; 0.2590 0.5090 0.7870; 0.2474 0.7572 0.0306; 0.4963 0.0064 0.0190; 0.4835 0.0014 0.5198; 0.4979 0.7507 0.7649; 0.7638 0.0105 0.2861; 0.7661 0.5072 0.2811; 0.7634 0.5207 0.7827; 0.7433 0.7538 0.5252", "O": "0.1416 0.1253 0.1552; 0.1028 0.0950 0.3983; 0.1397 0.1095 0.6475; 0.1196 0.1345 0.8920; 0.1013 0.3681 0.1313; 0.1593 0.3315 0.3849; 0.0851 0.3583 0.6248; 0.1560 0.3687 0.8785; 0.1378 0.6241 0.1400; 0.1077 0.6127 0.4084; 0.1420 0.6086 0.6530; 0.1119 0.6217 0.9005; 0.1040 0.8594 0.1460; 0.1774 0.8441 0.3741; 0.0795 0.8517 0.6171; 0.1572 0.8640 0.8778; 0.3853 0.1705 0.1479; 0.3537 0.1305 0.4035; 0.3917 0.1292 0.6526; 0.3588 0.1286 0.8958; 0.4231 0.3772 0.3934; 0.3392 0.3798 0.6439; 0.4017 0.3828 0.9072; 0.4018 0.6360 0.1383; 0.3707 0.6410 0.4046; 0.3916 0.6277 0.6508; 0.3632 0.6329 0.8964; 0.3321 0.9159 0.1121; 0.4223 0.8977 0.3628; 0.3319 0.8824 0.6277; 0.4095 0.8888 0.8756; 0.6339 0.1110 0.1540; 0.6126 0.1079 0.4075; 0.6357 0.1238 0.6553; 0.6026 0.1463 0.9056; 0.5635 0.3639 0.1344; 0.6740 0.3478 0.3695; 0.5871 0.3635 0.6324; 0.6563 0.3951 0.8968; 0.6478 0.6142 0.1480; 0.6140 0.6050 0.4008; 0.6422 0.6186 0.6496; 0.6127 0.6450 0.8975; 0.5706 0.8493 0.1181; 0.6674 0.8472 0.3606; 0.5796 0.8560 0.6150; 0.6544 0.8925 0.8865; 0.8743 0.1546 0.1584; 0.8593 0.1390 0.4064; 0.8929 0.1459 0.6499; 0.8456 0.1624 0.8923; 0.8309 0.4039 0.1170; 0.9210 0.3974 0.3759; 0.8318 0.3988 0.6279; 0.9198 0.4111 0.8684; 0.8960 0.6429 0.1519; 0.8600 0.6364 0.4006; 0.8929 0.6447 0.6478; 0.8577 0.6496 0.9014; 0.8192 0.8933 0.1301; 0.9203 0.8943 0.3736; 0.8148 0.9137 0.6091; 0.9058 0.9009 0.8442"}}, "notes_on_the_results": {"doubts": ["In r²SCAN+rVV10 the band with the layers changing roles doubles back, so its top (51.8 meV per formula unit) isn't counted as this route's barrier, and nor are the other methods'.", "In r²SCAN no saddle was found near the free path's top, so it has no value there."]}, "run_times": ["tighter r²SCAN+rVV10 relaxations of the phases in our DFT code, 5 runs (95 atoms): 62 to 269 s each on 8 vCPUs (AMD EPYC, Intel Xeon).", "one route's r²SCAN+rVV10 relaxations and elastic bands in our DFT code, with starts and steps from PET-MAD, 3 runs (95 atoms): 930 to 1,953 s each on 4 vCPUs (AMD EPYC).", "one route's r²SCAN+rVV10 relaxations and elastic bands in our DFT code, with starts and steps from PET-MAD (95 atoms): 274 s on 16 vCPUs (AMD EPYC).", "one route's r²SCAN+rVV10 relaxations and elastic bands in our DFT code, with starts and steps from PET-MAD (95 atoms): 1,029 s on 8 vCPUs (Intel Xeon).", "a search for paths with PET-MAD, and its r²SCAN+rVV10 saddles in our DFT code, 5 runs (95 atoms): 905 to 1,518 s each on 16 vCPUs (AMD EPYC).", "r²SCAN+rVV10 single points in our DFT code, with a search for lower electronic states and Bader charges (95 atoms): 1,521 s on 8 vCPUs (AMD EPYC).", "the phases, bands and saddle relaxed again in r²SCAN, in our DFT code, with steps from PET-MAD (95 atoms): 2,134 s on 8 vCPUs (AMD EPYC).", "tighter r²SCAN relaxations of the phases in our DFT code (95 atoms): 409 s on 8 vCPUs (AMD EPYC 9755).", "r²SCAN single points in our DFT code, with a search for lower electronic states (95 atoms): 982 s on 8 vCPUs (AMD EPYC 9755).", "the phases, bands and saddle relaxed again in PBEsol, in our DFT code, with steps from PET-MAD (95 atoms): 1,722 s on 8 vCPUs (AMD EPYC).", "tighter PBEsol relaxations of the phases in our DFT code (95 atoms): 209 s on 8 vCPUs (AMD EPYC 9755).", "PBEsol single points in our DFT code, with a search for lower electronic states (95 atoms): 231 s on 8 vCPUs (AMD EPYC 9755).", "the phases, bands and saddle relaxed again in LDA, in our DFT code, with steps from PET-MAD (95 atoms): 2,152 s on 8 vCPUs (AMD EPYC).", "tighter LDA relaxations of the phases in our DFT code (95 atoms): 211 s on 8 vCPUs (AMD EPYC 9755).", "LDA single points in our DFT code, with a search for lower electronic states (95 atoms): 234 s on 8 vCPUs (AMD EPYC 9755).", "HSE06 single points in our DFT code, with a search for lower electronic states, 2 runs (95 atoms): 14 to 67 s each on one H100.", "r²SCAN+rVV10 single points in our DFT code, with a search for lower electronic states and Berry phases (95 atoms): 815 s on 16 vCPUs (AMD EPYC).", "r²SCAN single points in our DFT code, with a search for lower electronic states and Berry phases (95 atoms): 1,526 s on 8 vCPUs (AMD EPYC).", "PBEsol single points in our DFT code, with a search for lower electronic states and Berry phases (95 atoms): 695 s on 8 vCPUs (AMD EPYC 9755).", "LDA single points in our DFT code, with a search for lower electronic states and Berry phases (95 atoms): 886 s on 8 vCPUs (AMD EPYC 9755)."]}